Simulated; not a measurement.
{"formula": "YCr3Fe9", "space_group": "Imm2", "property": "magnetic ground state among collinear orders", "method": {"name": "r²SCAN", "program": "dft", "known_error": "On metals of V to Ni other than oxides and halides in our tests, it told rightly whether a magnet has a net moment or is an antiferromagnet in 82 of 96, made strong magnets' net moments 14% too large on average, and gave moments to 13 of 22 that have no magnetic order. Its competing phases and elements may have used any of our builds. Put on one zero, their energies agreed within 0.13 meV per atom in nine of ten, but about one magnetic run in fifty ended in another state."}, "notes": ["The moments are spins alone, and a site's is that within a sphere whose radius is about 0.4 of its atom's shortest bond.", "A label such as Cr1 counts that element's sites, in the structure's order.", "The polarisation is averaged over about 0.1 eV.", "Moments that are too large can reverse the polarisation's sign, as they do in iron.", "r²SCAN puts the magnetic metals Cr, Fe and Co too low in energy beside many of their compounds, so one that has been made can seem unstable, most of all where that element is among its competing phases.", "In our tests r²SCAN made most magnetic metals' net moments too large, a few by over half. A weak moment can be several times too large, and even a large one may not be real."], "caution": "Some of these results are doubtful; see the notes after them.", "values": {"magnetic_order": "ferrimagnetic", "kind_of_order_is_decided_in_this_method": true, "net_moment_μB_per_formula_unit": 18.83, "magnetisation_T": 1.24, "site_moments_μB": {"Y": -0.34, "Cr1": -2.99, "Cr2": [2.48, -2.71], "Fe1": 2.91, "Fe2": 2.83, "Fe3": 2.83, "Fe4": [2.83, 2.79], "Fe5": 2.59}, "spin_polarisation_at_fermi_level_percent": 6, "list_of_orders": [{"order": "the ground state's order (spins opposed in all of the Cr2–Cr2 pairs at 2.28 Å, all of the Cr1–Fe1 pairs at 2.44 Å, none of the Fe2–Fe5 pairs at 2.45 Å, none of the Fe3–Fe5 pairs at 2.48 Å, none of the Fe1–Fe5 pairs at 2.58 Å and half of the Cr2–Fe5 pairs at 2.64 Å)", "energy_meV_per_magnetic_atom": -54}, {"order": "Cr opposed to Fe (spins opposed in none of the Cr2–Cr2 pairs at 2.28 Å, all of the Cr1–Fe1 pairs at 2.44 Å, none of the Fe2–Fe5 pairs at 2.45 Å, none of the Fe3–Fe5 pairs at 2.48 Å, none of the Fe1–Fe5 pairs at 2.58 Å and all of the Cr2–Fe5 pairs at 2.64 Å) (1.7 to 3.0 μB on Cr)", "energy_meV_per_magnetic_atom": 0}, {"order": "Cr opposed to Fe (spins opposed in none of the Cr2–Cr2 pairs at 2.28 Å, all of the Cr1–Fe1 pairs at 2.44 Å, none of the Fe2–Fe5 pairs at 2.45 Å, none of the Fe3–Fe5 pairs at 2.48 Å, none of the Fe1–Fe5 pairs at 2.58 Å and all of the Cr2–Fe5 pairs at 2.64 Å)", "energy_meV_per_magnetic_atom": 1.2}]}, "structure": {"cell": {"a": 4.848, "b": 8.468, "c": 8.617}, "sites": [["Y", "2a", 0, 0, 0], ["Cr", "2a", 0, 0, 0.367], ["Cr", "4d", 0, 0.3653, 0.0097], ["Fe", "2a", 0, 0, 0.6503], ["Fe", "2b", 0, 0.5, 0.2951], ["Fe", "2b", 0, 0.5, 0.7174], ["Fe", "4d", 0, 0.285, 0.5111], ["Fe", "8e", 0.2525, 0.2528, 0.2575]], "relaxed_in": "r²SCAN", "starting_structure": "a calculated one from the Materials Project"}, "ground_state": {"method": "r²SCAN", "program": "dft", "energy_above_hull_meV_per_atom": 96}, "notes_on_the_results": {"notes": ["By their coarse meshes of k-points, the list's energies can be several meV off.", "Spins are opposed in all of the Cr2–Cr2 pairs at 2.28 Å and in none of the Fe5–Fe5 pairs at 2.40 Å.", "This is the lowest state found from 79 collinear starts. The list's distances and energies, per Cr or Fe atom, are from rougher runs with fewer k-points, on one structure close to the final one. With the two compared states relaxed and with the full k-points, this state lies 42 meV per Cr or Fe atom below the state that parallel spins led to. Some spins of a parallel start turned over by themselves, so there is no relaxed parallel state to compare with. The list leaves out further states, from +43 up.", "By our own fit to the orders' energies, the couplings compete. So a non-collinear order, which this search leaves out, may be lower.", "In its magnetic order, a distortion shifts atoms by up to 0.06 Å, which is averaged out in the structure that is given."]}}